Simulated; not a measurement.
{"formula": "C18H18S4", "space_group": "P2_1/c", "property": "relaxed structure and formation energy", "method": {"name": "r²SCAN+rVV10", "program": "dft", "known_error": "On molecular and organic crystals with hydrogen in our tests, none with a Hubbard U, it put 14 formation energies 0.1 eV per atom below their measured enthalpies, and made volumes 5% too small, on average. Its competing phases and elements may have used any of our builds. Put on one zero, their energies agreed within 0.13 meV per atom in nine of ten, but about one magnetic run in fifty ended in another state."}, "notes": ["The hull is built from a list of measured and predicted phases of these elements, in the same method. Most of those were relaxed by a learned potential and then loosely by DFT, which in a few left the potential's cell as it was.", "The formation energy leaves out zero-point energy, which matters with so much hydrogen.", "The cohesive energy is relative to free atoms, and not to free molecules.", "An organic compound can lie far above the hull and still keep, since its bonds change only over high barriers.", "The groups are judged by their atoms' distances, and leave out bonds to metals.", "A label such as C1 counts that element's sites, in the structure's order.", "The formation energy is relative to graphite, H₂ molecules and orthorhombic S₈.", "Our list of phases has no other structure of this formula, so none was compared.", "In a crystal of molecules, the gap in r²SCAN+rVV10 was typically 35 to 45% narrower than by G₀W₀ in our tests."], "values": {"formation_energy_eV_per_atom": -0.006, "energy_above_hull_meV_per_atom": 139, "cohesive_energy_eV_per_atom": 4.83, "band_gap_eV": 2.1, "gap_is_direct": true, "least_direct_gap_eV": 2.1, "density_g_per_cm3": 1.5, "volume_Å3_per_atom": 10.05, "magnetic_order": "none", "covalent_groups_of_non_metals_per_formula_unit": {"C18H18S4": 1}, "dimensions_of_bonding": 0, "is_polar": false, "nearest_neighbours_Å": {"C–H": 1.08, "C–C": 1.38, "C–S": 1.66}, "neighbours": {"C1": "2 H at 1.09 Å (108° apart), 1 C at 1.52 Å and 1 S at 1.80 Å (C–C–S 110°)", "C2": "2 H at 1.09 and 1.10 Å (107° apart) and 2 C at 1.52 and 1.53 Å (C–C–C 114°)", "C3": "1 C at 1.48 Å and 2 S at 1.66 and 1.73 Å", "C4, C5, C7, C8 and C9": "1 H at 1.08 to 1.09 Å and 2 C at 1.38 to 1.40 Å (C–C–C 120 to 121°)", "C6": "3 C (2 at 1.40 and 1 at 1.48 Å)", "H1, H2, H3, H4, H5, H6, H7, H8 and H9": "1 C at 1.08 to 1.10 Å", "S1": "1 C at 1.66 Å", "S2": "2 C at 1.73 and 1.80 Å (104° apart)"}, "lowest_mixture_of_other_formulas": [{"formula": "CH4", "space_group": "I-43m", "share_of_atoms": 0.562, "formation_energy_eV_per_atom": -0.258, "structure_is_from": "the Materials Project"}, {"formula": "C", "share_of_atoms": 0.338}, {"formula": "S", "share_of_atoms": 0.1}], "energy_above_that_mixture_meV_per_atom": 139}, "structure": {"cell": {"a": 10.987, "b": 7.035, "c": 12.527, "beta": 123.9}, "sites": [["C", "4e", 0.0108, 0.0482, 0.3517], ["C", "4e", 0.0486, 0.5521, 0.0638], ["C", "4e", 0.2387, 0.1469, 0.3257], ["C", "4e", 0.3244, 0.6559, 0.5173], ["C", "4e", 0.3696, 0.6986, 0.436], ["C", "4e", 0.3891, 0.2163, 0.3803], ["C", "4e", 0.4224, 0.6767, 0.6496], ["C", "4e", 0.4358, 0.2397, 0.7994], ["C", "4e", 0.4892, 0.2374, 0.5135], ["H", "4e", 0.0317, 0.5972, 0.8349], ["H", "4e", 0.0652, 0.6991, 0.0459], ["H", "4e", 0.0648, 0.6138, 0.2418], ["H", "4e", 0.1572, 0.4857, 0.1193], ["H", "4e", 0.2139, 0.6053, 0.4785], ["H", "4e", 0.2946, 0.6845, 0.3327], ["H", "4e", 0.3586, 0.2562, 0.6965], ["H", "4e", 0.3866, 0.6407, 0.7121], ["H", "4e", 0.457, 0.1985, 0.578], ["S", "4e", 0.1343, 0.0528, 0.1802], ["S", "4e", 0.1817, 0.1765, 0.4285]], "relaxed_in": "r²SCAN+rVV10", "before_relaxation": {"source": "a measured one from the Crystallography Open Database", "space_group": "P2_1/c", "cell": {"a": 11.021, "b": 7.253, "c": 12.681, "beta": 123.52}, "sites": [["C", "4e", 0.011, 0.0498, 0.3534], ["C", "4e", 0.0469, 0.5543, 0.0615], ["C", "4e", 0.2385, 0.145, 0.327], ["C", "4e", 0.3309, 0.6539, 0.523], ["C", "4e", 0.3735, 0.6996, 0.4421], ["C", "4e", 0.388, 0.2157, 0.3798], ["C", "4e", 0.4283, 0.673, 0.652], ["C", "4e", 0.4321, 0.2372, 0.7992], ["C", "4e", 0.4872, 0.235, 0.5097], ["H", "4e", 0.0252, 0.5796, 0.8375], ["H", "4e", 0.0527, 0.6841, 0.0406], ["H", "4e", 0.0603, 0.608, 0.229], ["H", "4e", 0.1468, 0.5031, 0.1087], ["H", "4e", 0.2353, 0.6096, 0.49], ["H", "4e", 0.307, 0.6862, 0.3533], ["H", "4e", 0.3659, 0.2492, 0.7103], ["H", "4e", 0.3992, 0.6419, 0.7077], ["H", "4e", 0.459, 0.2029, 0.5658], ["S", "4e", 0.1362, 0.0524, 0.185], ["S", "4e", 0.182, 0.1723, 0.4293]]}}, "measured": ["Measured at 173 K: a = 11.021 Å, b = 7.253 Å, c = 12.681 Å and β = 123.52° (Abe and Sasanuma, Acta Crystallographica E, 2013; COD 2238752). The relaxed volume is 4.9% smaller. In the measured cell, the relaxed fractional coordinates put every atom but H within 0.07 Å of its measured place, and every H within 0.22 Å. A measured place of H is often rough, above all where it was found with X-rays, which hardly see H and put it too near the atom that it is bonded to."], "notes_on_the_results": {"notes": ["DFT reaches this structure both by itself and after a learned potential has taken the relaxation's first steps. No distortion of lower symmetry was looked for, except any that an order of spins or orbitals brings, so the crystal may be unstable against one.", "The strongest bonds, judged by their lengths, form separate C₁₈H₁₈S₄ groups, and the shortest contact between those is H–H at 2.17 Å. Between atoms other than H it is C–C at 3.38 Å.", "No moments survive from a start with parallel spins.", "The band gap is direct, at Γ."]}, "run_times": {"relaxation_and_ground_state": ["The learned potential PET-MAD, first guess at the structure, which DFT may not use (80 atoms): 64 s on 4 vCPUs (AMD EPYC).", "r²SCAN+rVV10 single point, 2 runs (80 atoms, 12 k-points, spin-polarised): 13 to 19 s each on 16 vCPUs (AMD EPYC).", "r²SCAN+rVV10 relaxation, 5 runs (80 atoms): from 10 s (18 k-points, 2 steps) to 42 s (54 k-points, 2 steps) on 16 vCPUs, summing to 1.7 min.", "r²SCAN+rVV10 single point with band energies, 2 runs (80 atoms, 18 k-points): 12 s (bands at 24 k-points) and 24 s (bands at 59 k-points) on 16 vCPUs (AMD EPYC).", "Together these used 49 vCPU-minutes."]}}